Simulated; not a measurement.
{"formula": "W2Co3P", "space_group": "P6_3/mmc", "property": "optical response and colour of a metal", "method": {"name": "r²SCAN", "program": "dft", "known_error": "In our tests on 21 metals, its reflectance near 633 nm missed the measured one by 4 percentage points in the median, but by 19 to 28 in copper, TiN and AuAl₂, and in an earlier test by 38 in VN."}, "notes": ["The spectrum is that of independent particles, without local fields or spin–orbit coupling. The free electrons' damping isn't calculated, but taken as 0.1 eV. The transitions between bands are smeared by 0.1 eV, and their lifetimes, which would smooth peaks and dips, are left out.", "A reflectance is a flat surface's at normal incidence, and the colour is that of its mirror reflection in daylight. They and ε are means over polarisations. The film is free-standing and has that mean ε, and the sunlight is AM1.5G. The sphere is far smaller than the wavelength, and a value for a range is a mean over photon energy.", "The lowest plasmon is taken as the first energy at which ε₁ rises through zero with an ε₂ under 2, or under 5 if that zero is sharp.", "The remaining notes are on the crystal's structure and ground state.", "r²SCAN puts the magnetic metals Cr, Fe and Co too low in energy beside many of their compounds, so one that has been made can seem unstable, most of all where that element is among its competing phases."], "values": {"unscreened_plasma_energy_of_free_electrons_eV": 3.11, "least_unscreened_plasma_energy_over_polarisations_eV": 2.92, "polarisation_of_plasmon_and_onset": "along c", "lowest_plasmon_eV": null, "interband_onset_eV": null, "reflectance_percent": {"450 nm": 53, "550 nm": 56, "633 nm": 55, "650 nm": 57}, "permittivity_at_633_nm": {"ε1": 2.9, "ε2": 24}, "interband_ε2": {"0.5 eV": 64, "0.75 eV": 59, "1 eV": 48, "1.25 eV": 49, "1.5 eV": 44, "2 eV": 24, "3 eV": 22, "5 eV": 12}, "colour_CIELAB": {"L*": 79, "a*": -2, "b*": 2, "C*": 3}, "sunlight_absorbed_by_an_opaque_piece_percent": 40, "daylight_through_a_10_nm_film_percent": 17, "width_of_hyperbolic_range_eV": 0.0, "absorption_of_a_small_sphere_in_water_um2_per_um3": {"400 to 700 nm": 10, "700 to 1350 nm": 3.2}, "mean_interband_ε2_from_800_to_2500_nm": 52}, "structure": {"cell": {"a": 4.708, "c": 7.249}, "sites": [["W", "4f", "1/3", "2/3", 0.0654], ["Co", "6h", 0.8317, 0.6634, 0.25], ["P", "2a", 0, 0, 0]], "relaxed_in": "r²SCAN", "starting_structure": "a calculated one from the Materials Project"}, "ground_state": {"method": "r²SCAN", "program": "dft", "energy_above_hull_meV_per_atom": 68, "magnetic_order": "none"}, "notes_on_the_results": {"notes": ["The free electrons' plasma energy is 3.11 eV (2.9 across c and 3.5 along c). The plasmon is given for light polarised along c, where the crystal conducts best. That polarisation's ε₁ first rises through zero at 0.40 eV, but with an ε₂ of 72 that is too damped to count as a plasmon. That polarisation has no plasmon up to 24 eV.", "For light polarised along c, the ε₂ of the transitions between bands is already over 1 at 0.3 eV, the lowest energy that is looked at, so no onset is given.", "At 633 nm, depending on the polarisation, it reflects 54% across c and 57% along c, a contrast of 3 points.", "The absorption of a small sphere of it in water has no strong, clear peak between 0.5 and 5 eV, but rises to 45 μm² per μm³ by 5 eV. The sphere's plasmon needs ε₁ near −3.5 and a small ε₂.", "From 2.91 eV to 3.30 eV, ε₁ is negative for one polarisation and positive for another, and that is the widest of several such stretches. But to count as hyperbolic it has to be larger in size than ε₂ in both, and no such range is 0.05 eV wide. Within that stretch it comes nearest at 3.16 eV, where ε is 4.7 + 22i across c and −1.5 + 23i along c."]}, "run_times": {"this_property": ["r²SCAN single point with independent-particle optics (12 atoms, 486 k-points, 182 bands, k·p interpolation between the k-points): 1.7 min on 4 vCPUs (AMD EPYC)."]}}